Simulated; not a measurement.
{"formula": "Mn3Se2S2", "space_group": "P-1", "property": "plasma frequency and Fermi velocity", "method": {"name": "r²SCAN", "program": "The DFT code and BoltzTraP2 26.3.1", "known_error": "In our tests on 28 metals, its plasma frequencies missed the measured ones by 13% in the median and were mostly too high, most of all in the magnets Fe and FeSn, at 1.7 and 2.6 times the measured."}, "notes": ["BoltzTraP2 interpolated the bands from 1156 irreducible k-points. The sums over the Fermi surface are at 300 K, without spin–orbit coupling. The plasma frequency is Drude's, unscreened. All electrons are taken to have one mean free path λ, which isn't calculated. Correlations that make electrons heavier are left out.", "These are the figures of the magnetic order that is given, and can change much with that order.", "The remaining notes are on the crystal's structure and ground state.", "Without a U, r²SCAN can turn an insulating sulfide or selenide with moments into a metal, as r²SCAN did GaV₄S₈ in our tests, though most such metals had no gap in HSE06 either.", "r²SCAN can give a metal moments that are too large, or that the real one lacks, and can choose the wrong order.", "r²SCAN's large moments on Mn made several metals' volumes over 5% too large in our tests."], "caution": "Some of these results are doubtful; see the notes after them.", "values": {"plasma_frequency_eV": 1.21, "rms_fermi_velocity_1e5_m_per_s": 2.88, "resistivity_times_mean_free_path_1e-16_ohm_m2": 103, "lowest_plasma_frequency_eV": 0.77, "highest_plasma_frequency_eV": 1.65, "resistivity_times_mean_free_path_along_best_axis_1e-16_ohm_m2": 65.6, "resistivity_times_mean_free_path_along_worst_axis_1e-16_ohm_m2": 201}, "structure": {"cell": {"a": 3.787, "b": 6.251, "c": 6.726, "alpha": 63.13, "beta": 76.13, "gamma": 84.76}, "sites": [["Mn", "1a", 0, 0, 0], ["Mn", "2i", 0.3001, 0.3073, 0.4595], ["Se", "2i", 0.3843, 0.037, 0.2654], ["S", "2i", 0.1189, 0.4407, 0.7459]], "relaxed_in": "r²SCAN", "starting_structure": "a calculated one from the Alexandria database"}, "ground_state": {"method": "r²SCAN", "program": "dft", "energy_above_hull_meV_per_atom": 51, "magnetic_order": "antiferromagnetic"}, "notes_on_the_results": {"notes": ["The plasma frequency is 1.65 eV at 17° from [101], 1.05 at 28° from the normal to the bc plane and 0.77 at 23° from the normal to the ac plane, with a root mean square of 1.21. On their own k-mesh, these sums have 0.13 states per eV and atom at the Fermi level.", "The resistivity times λ is 65.6 × 10⁻¹⁶ Ω m² at 15° from c, 111 at 28° from the normal to the bc plane and 201 at 21° from [110], with a harmonic mean of 103.", "In this method it has few carriers, whose number rests on a slight overlap of the bands, so these figures are only rough.", "The remaining notes are on the crystal's structure and ground state.", "The crystal's relaxation began in space group C2/m with 7 atoms in the primitive cell, and didn't keep that symmetry.", "Against the structure on which the magnetic orders were first compared, the lowest one's relaxation strains the crystal by up to 7.9% and shifts atoms by up to 0.13 Å."]}, "run_times": {"this_property": ["r²SCAN single point with band energies, 7 runs (14 atoms, 384 k-points, spin-polarised): from 41 s (bands at 148 k-points) to 70 s (bands at 385 k-points) on 16 vCPUs (AMD EPYC), summing to 6.8 min.", "BoltzTraP2, band interpolation and Boltzmann transport, 3 runs (14 atoms, 8 bands): from 2 s (148 irreducible k-points) to 7 s (1,156 irreducible k-points) on 4 vCPUs (AMD EPYC), summing to 12 s.", "Together these used 1.8 vCPU-hours."]}}